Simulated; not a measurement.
{"pair": "Cu–Pd", "atomic_numbers": [29, 46], "series": ["Short-range repulsion between Cu and another atom", "Short-range repulsion between Pd and another atom"], "about": "The energy of two neutral atoms as they're pushed together, over that of the separate atoms in the same method. It sets how an ion scatters and slows in plasma etching, sputtering and implantation. Each value is that of the lowest electronic state found with the nuclei at rest. A real collision can be too fast to stay in that state, and can eject electrons, and in a solid the neighbours change the last few eV.", "method": "All-electron calculations in PySCF, spin-unrestricted, with scalar relativity (spin-free X2C), Gaussian nuclei, density fitting and no spin–orbit coupling. The basis is Dyall's uncontracted all-electron triple-zeta one, to which we added even-tempered diffuse functions, and d and f functions in its gaps. It has no counterpoise correction. Of the functionals, r²SCAN is the main one, and only ωB97M-V has a term for dispersion.", "search": "At each distance r²SCAN searched the spins and the numbers of filled σ, π, δ and φ orbitals, in the like double-zeta basis, with real orbitals and the symmetry C2v. It moved one electron at a time, tried the neighbouring distances' configurations and orbitals, and tried opposite spins on the two atoms. The other methods ranked up to twelve of its configurations within 2 eV of its lowest, in that basis. Its own lowest few and each of theirs were then run in the triple-zeta basis, where each method gives its lowest. They all start from r²SCAN's orbitals, so they can miss a state that it puts higher or lacks, as where Hartree–Fock would part the two spins further, or slide into another of the same symmetry. No solution's stability was tested, so one may be a saddle point, and too high. For each free atom, up to eight within 2 eV were run in every method. A d-block atom was also run from every high-spin filling of its s and d orbitals, and of their hybrids. Under about 100 eV, Hartree–Fock then made a like search of its own for the pair, and gives the lower of its two results. MP2 and CCSD(T) weren't run on that search's states.", "correlated_methods": "CCSD(T) is unrestricted MP2 in the triple-zeta basis, plus the difference between CCSD(T) and MP2 in the double-zeta one, without its highest empty orbitals. For the pair it's the lowest over the configurations that are lowest in r²SCAN, ωB97M-V or MP2. A run with an amplitude over 0.6 has broken down, and isn't counted, for the pair or for an atom. CCSD(T) also needs the same Hartree–Fock determinant in both bases. So under 100 eV it isn't given where a jump in the difference between their MP2 correlation energies suggests otherwise, as at about 0.2% of points. MP2 and CCSD(T) correlate the outer 21 of the 75 electrons, and are given only at distances where a gap still lies between those and the rest. In MP2 tests of four heavy pairs that freeze shallow shells, that raised the repulsion by up to 4% at 20 to 110 eV, and by up to 16% at a few eV.", "formulas": "ZBL, Kr–C and Molière aren't calculations of this pair. They're the general screened Coulomb formulas that simulators of sputtering and implantation use, with the last two on Firsov's screening length, as in SDTrimSP's manual (Mutzke et al., report IPP 2019-02).", "numerical_checks": "A sample of 89 pairs was searched again, about twice as widely. Atoms with open d shells are the hardest to search, and there is one such atom in 39 of those pairs, and two in 14. Of the sample's 1845 distances, the second search was over 0.05 eV lower at 5 (at worst by 0.08 eV, for Mg–La at 2.2 Å, or 4% of its energy of 2.11 eV), and the first at 4 (at worst by 0.12 eV, for Br–Zr at 2 Å, or 7.1% of its energy of -1.67 eV). At 24 test geometries of 12 pairs, a much finer grid, exact integrals on the same density, and dropping fewer nearly dependent functions each moved r²SCAN's repulsion by at most 0.004 eV, and at most 0.7%.", "lab_check": "This sort of pair hasn't been checked against measurements, which we have only for pairs of noble gases. Pairs of noble gases missed our check against 26 curves of 14 pairs, which were fitted to the scattering of fast beams between 1954 and 1974, and mostly come from one review (Leonas, Sov. Phys. Usp. 15, 266 (1973)). At the middles of those curves, from 0.4 to 78 eV, r²SCAN's closest approach is off by a mean 5.4% (the mark was 5%, the signed mean is +3.7% and the worst 13%), CCSD(T)'s by 5.4% and the ZBL formula's by 9.7%. In its changes between pairs, of a mean 0.61 Å, r²SCAN is off by 21% (the mark was a third), with the right sign in 219 of the 222 over 0.1 Å.", "doubts": ["Some of these results are doubtful; see the notes after them."], "free_atoms_in_r²SCAN": {"Cu": {"spin": 1, "highest_filled_level_eV": -4.91}, "Pd": {"spin": 0, "highest_filled_level_eV": -4.03, "spin_in_other_methods": {"Hartree–Fock": 2}}}, "energies_eV": [{"distance_Å": 0.3, "r²SCAN": 8415.4, "LDA": 8397.2, "PBE0": 8411.3, "ωB97M-V": 8416.1, "Hartree–Fock": 8419.7, "ZBL": 8558.2, "Kr–C": 8309.1, "Molière": 8716.0}, {"distance_Å": 0.35, "r²SCAN": 5652.2, "LDA": 5637.1, "PBE0": 5649.0, "ωB97M-V": 5652.9, "Hartree–Fock": 5655.5, "ZBL": 5760.4, "Kr–C": 5601.8, "Molière": 6132.6}, {"distance_Å": 0.4, "r²SCAN": 3917.1, "LDA": 3905.0, "PBE0": 3914.7, "ωB97M-V": 3918.5, "Hartree–Fock": 3918.7, "ZBL": 4011.3, "Kr–C": 3897.4, "Molière": 4452.5}, {"distance_Å": 0.45, "r²SCAN": 2815.3, "LDA": 2804.9, "PBE0": 2813.7, "ωB97M-V": 2816.9, "Hartree–Fock": 2817.9, "ZBL": 2870.5, "Kr–C": 2781.3, "Molière": 3306.2}, {"distance_Å": 0.5, "r²SCAN": 2051.5, "LDA": 2043.3, "PBE0": 2050.6, "ωB97M-V": 2053.2, "Hartree–Fock": 2055.1, "ZBL": 2100.4, "Kr–C": 2027.0, "Molière": 2496.0}, {"distance_Å": 0.6, "r²SCAN": 1066.7, "LDA": 1061.7, "PBE0": 1066.2, "ωB97M-V": 1068.2, "Hartree–Fock": 1066.8, "ZBL": 1184.7, "Kr–C": 1132.6, "Molière": 1473.2}, {"distance_Å": 0.7, "r²SCAN": 589.6, "LDA": 586.3, "PBE0": 589.6, "ωB97M-V": 591.2, "Hartree–Fock": 589.7, "ZBL": 704.1, "Kr–C": 666.9, "Molière": 897.9}, {"distance_Å": 0.8, "r²SCAN": 347.5, "LDA": 345.1, "PBE0": 347.9, "ωB97M-V": 349.1, "Hartree–Fock": 348.6, "ZBL": 435.1, "Kr–C": 408.3, "Molière": 559.4}, {"distance_Å": 0.9, "r²SCAN": 213.5, "LDA": 211.5, "PBE0": 214.2, "ωB97M-V": 215.2, "Hartree–Fock": 215.8, "MP2": 216.1, "CCSD(T)": 215.5, "ZBL": 277.1, "Kr–C": 257.4, "Molière": 354.3}, {"distance_Å": 1.0, "r²SCAN": 133.2, "LDA": 131.4, "PBE0": 134.1, "ωB97M-V": 134.9, "Hartree–Fock": 136.3, "MP2": 135.1, "CCSD(T)": 135.0, "ZBL": 181.0, "Kr–C": 165.8, "Molière": 227.2}, {"distance_Å": 1.1, "r²SCAN": 83.18, "LDA": 81.62, "PBE0": 84.18, "ωB97M-V": 84.88, "Hartree–Fock": 86.61, "MP2": 84.75, "CCSD(T)": 84.75, "ZBL": 120.7, "Kr–C": 108.6, "Molière": 147.2}, {"distance_Å": 1.2, "r²SCAN": 51.75, "LDA": 50.38, "PBE0": 52.9, "ωB97M-V": 53.57, "Hartree–Fock": 55.52, "MP2": 53.34, "CCSD(T)": 53.31, "ZBL": 82.11, "Kr–C": 72.05, "Molière": 96.16}, {"distance_Å": 1.3, "r²SCAN": 31.79, "LDA": 30.58, "PBE0": 32.95, "ωB97M-V": 33.63, "Hartree–Fock": 35.95, "MP2": 33.04, "CCSD(T)": 33.17, "ZBL": 56.81, "Kr–C": 48.29, "Molière": 63.26}, {"distance_Å": 1.4, "r²SCAN": 19.01, "LDA": 17.97, "PBE0": 20.07, "ωB97M-V": 20.68, "Hartree–Fock": 22.74, "MP2": 20.13, "CCSD(T)": 20.17, "ZBL": 39.93, "Kr–C": 32.62, "Molière": 41.86}, {"distance_Å": 1.5, "r²SCAN": 10.87, "LDA": 9.987, "PBE0": 11.87, "ωB97M-V": 12.42, "Hartree–Fock": 14.28, "MP2": 12.41, "CCSD(T)": 11.98, "ZBL": 28.47, "Kr–C": 22.18, "Molière": 27.84}, {"distance_Å": 1.6, "r²SCAN": 5.727, "LDA": 4.952, "PBE0": 6.676, "ωB97M-V": 7.163, "Hartree–Fock": 8.842, "MP2": 7.696, "CCSD(T)": 6.811, "ZBL": 20.58, "Kr–C": 15.16, "Molière": 18.6}, {"distance_Å": 1.8, "r²SCAN": 0.491, "LDA": -0.131, "PBE0": 1.356, "ωB97M-V": 1.739, "Hartree–Fock": 3.096, "MP2": 2.837, "CCSD(T)": 1.581, "ZBL": 11.13, "Kr–C": 7.18, "Molière": 8.399}, {"distance_Å": 2.0, "r²SCAN": -1.409, "LDA": -1.926, "PBE0": -0.644, "ωB97M-V": -0.354, "Hartree–Fock": 0.782, "MP2": -0.433, "CCSD(T)": -0.526, "ZBL": 6.261, "Kr–C": 3.446, "Molière": 3.839}, {"distance_Å": 2.2, "r²SCAN": -1.92, "LDA": -2.354, "PBE0": -1.283, "ωB97M-V": -1.064, "Hartree–Fock": -0.066, "MP2": -0.666, "CCSD(T)": -1.123, "ZBL": 3.634, "Kr–C": 1.671, "Molière": 1.773}], "closest_approach": {"about": "The turning point of a head-on collision with that energy in the centre-of-mass frame, by interpolating each method's energies.", "values": [{"energy_eV": 1, "distance_Å": {"r²SCAN": 1.768, "LDA": 1.734, "PBE0": 1.824, "ωB97M-V": 1.851, "Hartree–Fock": 1.972, "MP2": 1.873, "CCSD(T)": 1.838, "ZBL": 2.71, "Kr–C": 2.343, "Molière": 2.35}, "formulas'_errors_in_%_of_r²SCAN's_distance": {"ZBL": 53.3, "Kr–C": 32.5, "Molière": 32.9}, "of_the_methods_but_Hartree–Fock": {"spread_in_%_of_r²SCAN's_distance": 7.9, "against_ZBL": "all stop the atoms closer together"}}, {"energy_eV": 3, "distance_Å": {"r²SCAN": 1.68, "LDA": 1.656, "PBE0": 1.715, "ωB97M-V": 1.733, "Hartree–Fock": 1.805, "MP2": 1.792, "CCSD(T)": 1.725, "ZBL": 2.273, "Kr–C": 2.038, "Molière": 2.064}, "formulas'_errors_in_%_of_r²SCAN's_distance": {"ZBL": 35.3, "Kr–C": 21.3, "Molière": 22.8}, "of_the_methods_but_Hartree–Fock": {"spread_in_%_of_r²SCAN's_distance": 8.1, "against_ZBL": "all stop the atoms closer together"}}, {"energy_eV": 10, "distance_Å": {"r²SCAN": 1.514, "LDA": 1.5, "PBE0": 1.531, "ωB97M-V": 1.541, "Hartree–Fock": 1.575, "MP2": 1.545, "CCSD(T)": 1.533, "ZBL": 1.836, "Kr–C": 1.711, "Molière": 1.756}, "formulas'_errors_in_%_of_r²SCAN's_distance": {"ZBL": 21.3, "Kr–C": 13.0, "Molière": 16.0}, "of_the_methods_but_Hartree–Fock": {"spread_in_%_of_r²SCAN's_distance": 3.0, "against_ZBL": "all stop the atoms closer together"}}, {"energy_eV": 30, "distance_Å": {"r²SCAN": 1.312, "LDA": 1.304, "PBE0": 1.319, "ωB97M-V": 1.324, "Hartree–Fock": 1.34, "MP2": 1.32, "CCSD(T)": 1.321, "ZBL": 1.484, "Kr–C": 1.422, "Molière": 1.482}, "formulas'_errors_in_%_of_r²SCAN's_distance": {"ZBL": 13.2, "Kr–C": 8.4, "Molière": 13.0}, "of_the_methods_but_Hartree–Fock": {"spread_in_%_of_r²SCAN's_distance": 1.5, "against_ZBL": "all stop the atoms closer together"}}, {"energy_eV": 100, "distance_Å": {"r²SCAN": 1.061, "LDA": 1.057, "PBE0": 1.063, "ωB97M-V": 1.064, "Hartree–Fock": 1.068, "MP2": 1.064, "CCSD(T)": 1.064, "ZBL": 1.148, "Kr–C": 1.12, "Molière": 1.191}, "formulas'_errors_in_%_of_r²SCAN's_distance": {"ZBL": 8.2, "Kr–C": 5.6, "Molière": 12.2}, "of_the_methods_but_Hartree–Fock": {"spread_in_%_of_r²SCAN's_distance": 0.7, "against_ZBL": "all stop the atoms closer together"}}, {"energy_eV": 300, "distance_Å": {"r²SCAN": 0.83, "LDA": 0.828, "PBE0": 0.83, "ωB97M-V": 0.831, "Hartree–Fock": 0.831, "ZBL": 0.882, "Kr–C": 0.866, "Molière": 0.937}, "formulas'_errors_in_%_of_r²SCAN's_distance": {"ZBL": 6.3, "Kr–C": 4.4, "Molière": 13.0}, "of_the_methods_but_Hartree–Fock": {"spread_in_%_of_r²SCAN's_distance": 0.3, "against_ZBL": "all stop the atoms closer together"}}, {"energy_eV": 1000, "distance_Å": {"r²SCAN": 0.61, "LDA": 0.61, "PBE0": 0.61, "ωB97M-V": 0.611, "Hartree–Fock": 0.61, "ZBL": 0.632, "Kr–C": 0.623, "Molière": 0.678}, "formulas'_errors_in_%_of_r²SCAN's_distance": {"ZBL": 3.5, "Kr–C": 2.0, "Molière": 11.0}, "of_the_methods_but_Hartree–Fock": {"spread_in_%_of_r²SCAN's_distance": 0.2, "against_ZBL": "all stop the atoms closer together"}}, {"energy_eV": 3000, "distance_Å": {"r²SCAN": 0.4402, "LDA": 0.4396, "PBE0": 0.4401, "ωB97M-V": 0.4402, "Hartree–Fock": 0.4403, "ZBL": 0.4432, "Kr–C": 0.4385, "Molière": 0.467}, "formulas'_errors_in_%_of_r²SCAN's_distance": {"ZBL": 0.7, "Kr–C": -0.4, "Molière": 6.1}, "of_the_methods_but_Hartree–Fock": {"spread_in_%_of_r²SCAN's_distance": 0.1, "against_ZBL": "all stop the atoms closer together"}}]}, "momentum_transfer_cross_section": {"about": "The classical scattering integral of 1 − cos θ over the impact area, at that energy in the centre-of-mass frame, by our own quadrature. A calculated curve counts only where it's positive, so the pair's attraction is left out. The nuclear stopping is the energy that the moving atom loses to one at rest, integrated over the impact area, and so is that area times half its loss in a head-on collision. It's for the elements' mean masses, and leaves out electronic stopping.", "values": [{"energy_eV": 100, "area_Å²": {"r²SCAN": 4.08, "LDA": 4.05, "PBE0": 4.1, "ωB97M-V": 4.11, "Hartree–Fock": 4.15, "MP2": 4.09, "CCSD(T)": 4.1, "ZBL": 4.83, "Kr–C": 4.57, "Molière": 5.09}, "formulas'_errors_in_%_of_r²SCAN's_area": {"ZBL": 18.6, "Kr–C": 12.0, "Molière": 24.8}, "nuclear_stopping": {"Cu on Pd": {"energy_in_the_laboratory_eV": 160, "eV_Å²": {"r²SCAN": 305.0, "ZBL": 362.0}}, "Pd on Cu": {"energy_in_the_laboratory_eV": 267, "eV_Å²": {"r²SCAN": 510.0, "ZBL": 605.0}}}}, {"energy_eV": 300, "area_Å²": {"r²SCAN": 2.58, "LDA": 2.57, "PBE0": 2.58, "ωB97M-V": 2.59, "Hartree–Fock": 2.59, "ZBL": 2.92, "Kr–C": 2.82, "Molière": 3.26}, "formulas'_errors_in_%_of_r²SCAN's_area": {"ZBL": 13.2, "Kr–C": 9.1, "Molière": 26.1}, "nuclear_stopping": {"Cu on Pd": {"energy_in_the_laboratory_eV": 479, "eV_Å²": {"r²SCAN": 579.0, "ZBL": 656.0}}, "Pd on Cu": {"energy_in_the_laboratory_eV": 802, "eV_Å²": {"r²SCAN": 970.0, "ZBL": 1100.0}}}}, {"energy_eV": 1000, "area_Å²": {"r²SCAN": 1.42, "LDA": 1.42, "PBE0": 1.42, "ωB97M-V": 1.42, "Hartree–Fock": 1.42, "ZBL": 1.56, "Kr–C": 1.51, "Molière": 1.8}, "formulas'_errors_in_%_of_r²SCAN's_area": {"ZBL": 9.5, "Kr–C": 6.3, "Molière": 26.1}, "nuclear_stopping": {"Cu on Pd": {"energy_in_the_laboratory_eV": 1597, "eV_Å²": {"r²SCAN": 1060.0, "ZBL": 1170.0}}, "Pd on Cu": {"energy_in_the_laboratory_eV": 2675, "eV_Å²": {"r²SCAN": 1780.0, "ZBL": 1950.0}}}}, {"energy_eV": 3000, "area_Å²": {"r²SCAN": 0.78, "LDA": 0.778, "PBE0": 0.78, "ωB97M-V": 0.78, "Hartree–Fock": 0.78, "ZBL": 0.802, "Kr–C": 0.783, "Molière": 0.913}, "formulas'_errors_in_%_of_r²SCAN's_area": {"ZBL": 2.8, "Kr–C": 0.4, "Molière": 17.1}, "nuclear_stopping": {"Cu on Pd": {"energy_in_the_laboratory_eV": 4791, "eV_Å²": {"r²SCAN": 1750.0, "ZBL": 1800.0}}, "Pd on Cu": {"energy_in_the_laboratory_eV": 8024, "eV_Å²": {"r²SCAN": 2930.0, "ZBL": 3010.0}}}}]}, "electronic_states": {"about": "In r²SCAN. The screening is the energy as a share of the bare nuclei's repulsion. The spin is the excess of electrons with one spin over those with the other, or 2S. Where S² is well over S(S + 1), the determinant mixes several spin states, and its spin needn't be the true ground state's. Other methods' spins are given where their lowest configuration's differs. A dipole is positive if the second atom's end is. The next configuration's energy is over the lowest's, and is given only where one that was run lies within 1 eV. It has to differ in its numbers of σ, π, δ or φ electrons, or of doubly filled orbitals.", "values": [{"distance_Å": 0.3, "screening": 0.131, "electrons": "30 σ, 32 π, 12 δ, 1 φ", "spin": 1, "S²": 0.75, "highest_filled_level_eV": -5.2, "dipole_D": -0.17, "starts_tried": 7}, {"distance_Å": 0.35, "screening": 0.103, "electrons": "30 σ, 33 π, 12 δ", "spin": 1, "S²": 0.76, "highest_filled_level_eV": -4.17, "dipole_D": -0.09, "starts_tried": 11}, {"distance_Å": 0.4, "screening": 0.0816, "electrons": "29 σ, 34 π, 12 δ", "spin": 3, "S²": 3.76, "highest_filled_level_eV": -5.57, "dipole_D": 0.72, "next_configuration_eV": 0.72, "starts_tried": 13}, {"distance_Å": 0.45, "screening": 0.066, "electrons": "30 σ, 33 π, 12 δ", "spin": 1, "S²": 0.78, "highest_filled_level_eV": -4.88, "dipole_D": 1.83, "spin_in_other_methods": {"Hartree–Fock": 3}, "next_configuration_eV": 0.06, "starts_tried": 12}, {"distance_Å": 0.5, "screening": 0.0534, "electrons": "31 σ, 32 π, 12 δ", "spin": 1, "S²": 0.76, "highest_filled_level_eV": -5.1, "dipole_D": 2.16, "starts_tried": 10}, {"distance_Å": 0.6, "screening": 0.0333, "electrons": "31 σ, 32 π, 12 δ", "spin": 1, "S²": 0.76, "highest_filled_level_eV": -5.0, "dipole_D": 1.6, "starts_tried": 8}, {"distance_Å": 0.7, "screening": 0.0215, "electrons": "31 σ, 32 π, 12 δ", "spin": 1, "S²": 0.76, "highest_filled_level_eV": -5.07, "dipole_D": 1.81, "starts_tried": 7}, {"distance_Å": 0.8, "screening": 0.0145, "electrons": "31 σ, 32 π, 12 δ", "spin": 1, "S²": 0.77, "highest_filled_level_eV": -5.06, "dipole_D": 1.98, "starts_tried": 8}, {"distance_Å": 0.9, "screening": 0.01, "electrons": "31 σ, 32 π, 12 δ", "spin": 1, "S²": 0.78, "highest_filled_level_eV": -4.86, "dipole_D": 1.9, "starts_tried": 10}, {"distance_Å": 1.0, "screening": 0.00693, "electrons": "31 σ, 32 π, 12 δ", "spin": 1, "S²": 0.78, "highest_filled_level_eV": -4.57, "dipole_D": 1.61, "starts_tried": 13}, {"distance_Å": 1.1, "screening": 0.00476, "electrons": "31 σ, 32 π, 12 δ", "spin": 1, "S²": 0.78, "highest_filled_level_eV": -4.34, "dipole_D": 1.24, "next_configuration_eV": 0.95, "starts_tried": 12}, {"distance_Å": 1.2, "screening": 0.00323, "electrons": "31 σ, 32 π, 12 δ", "spin": 1, "S²": 0.77, "highest_filled_level_eV": -4.17, "dipole_D": 0.95, "starts_tried": 14}, {"distance_Å": 1.3, "screening": 0.00215, "electrons": "31 σ, 32 π, 12 δ", "spin": 1, "S²": 0.76, "highest_filled_level_eV": -4.08, "dipole_D": 0.94, "starts_tried": 14}, {"distance_Å": 1.4, "screening": 0.00139, "electrons": "31 σ, 32 π, 12 δ", "spin": 1, "S²": 0.76, "highest_filled_level_eV": -4.26, "dipole_D": 1.0, "starts_tried": 14}, {"distance_Å": 1.5, "screening": 0.000849, "electrons": "31 σ, 32 π, 12 δ", "spin": 1, "S²": 0.76, "highest_filled_level_eV": -4.59, "dipole_D": 0.92, "next_configuration_eV": 0.93, "starts_tried": 14}, {"distance_Å": 1.6, "screening": 0.000477, "electrons": "31 σ, 32 π, 12 δ", "spin": 1, "S²": 0.76, "highest_filled_level_eV": -4.9, "dipole_D": 0.81, "next_configuration_eV": 0.71, "starts_tried": 14}, {"distance_Å": 1.8, "screening": 4.6e-05, "electrons": "31 σ, 32 π, 12 δ", "spin": 1, "S²": 0.76, "highest_filled_level_eV": -5.12, "dipole_D": 0.6, "next_configuration_eV": 0.46, "starts_tried": 14}, {"distance_Å": 2.0, "screening": -0.000147, "electrons": "31 σ, 32 π, 12 δ", "spin": 1, "S²": 0.76, "highest_filled_level_eV": -5.21, "dipole_D": 0.48, "next_configuration_eV": 0.37, "starts_tried": 18}, {"distance_Å": 2.2, "screening": -0.00022, "electrons": "31 σ, 32 π, 12 δ", "spin": 1, "S²": 0.76, "highest_filled_level_eV": -5.13, "dipole_D": 0.43, "next_configuration_eV": 0.33, "starts_tried": 18}]}, "convergence_with_the_basis": [{"distance_Å": 0.45, "r²SCAN_eV": {"double_zeta": 2863.2, "triple_zeta": 2815.3, "quadruple_zeta": 2808.3}, "triple_over_quadruple_in_%": 0.2}, {"distance_Å": 0.8, "r²SCAN_eV": {"double_zeta": 353.0, "triple_zeta": 347.5, "quadruple_zeta": 346.6}, "triple_over_quadruple_in_%": 0.3}, {"distance_Å": 1.3, "r²SCAN_eV": {"double_zeta": 32.33, "triple_zeta": 31.79, "quadruple_zeta": 31.71}, "triple_over_quadruple_in_%": 0.3}, {"distance_Å": 1.6, "r²SCAN_eV": {"double_zeta": 5.869, "triple_zeta": 5.727, "quadruple_zeta": 5.703}, "triple_over_quadruple_in_%": 0.4}], "against_VASP": {"about": "How close VASP's PAW files can come. These are other runs than those above: r²SCAN without spin and with Fermi smearing of 0.3 eV, for the pair and its atoms, so that both codes treat spin and occupations alike. The values are free energies. VASP had its PBE-made files, a cubic box of 11 Å and the stated cutoff. Its error is against PySCF with all electrons, and includes those of its frozen cores, its overlapping spheres, its cutoff and its box, and that of PySCF's basis. The box's reached 3.5% in tests with Cs, at 3 eV. VASP's error is given as a percentage only where the all-electron repulsion is over 3 eV. A null is a run that didn't converge or finish, as VASP's may not where its spheres overlap far.", "values": [{"distance_Å": 1.0, "all_electrons_eV": 133.5, "VASP_eV": {"Cu and Pd at 400 eV": 27.07, "Cu_pv and Pd_pv at 400 eV": 105.0, "Cu_sv_GW and Pd_sv_GW at 900 eV": 155.6}, "error_in_%": {"Cu and Pd at 400 eV": -79.7, "Cu_pv and Pd_pv at 400 eV": -21.3, "Cu_sv_GW and Pd_sv_GW at 900 eV": 16.6}}, {"distance_Å": 1.1, "all_electrons_eV": 83.41, "VASP_eV": {"Cu and Pd at 400 eV": 16.92, "Cu_pv and Pd_pv at 400 eV": 63.46, "Cu_sv_GW and Pd_sv_GW at 900 eV": 91.05}, "error_in_%": {"Cu and Pd at 400 eV": -79.7, "Cu_pv and Pd_pv at 400 eV": -23.9, "Cu_sv_GW and Pd_sv_GW at 900 eV": 9.2}}, {"distance_Å": 1.2, "all_electrons_eV": 51.97, "VASP_eV": {"Cu and Pd at 400 eV": 13.31, "Cu_pv and Pd_pv at 400 eV": 41.35, "Cu_sv_GW and Pd_sv_GW at 900 eV": 54.53}, "error_in_%": {"Cu and Pd at 400 eV": -74.4, "Cu_pv and Pd_pv at 400 eV": -20.4, "Cu_sv_GW and Pd_sv_GW at 900 eV": 4.9}}, {"distance_Å": 1.3, "all_electrons_eV": 32.03, "VASP_eV": {"Cu and Pd at 400 eV": 11.45, "Cu_pv and Pd_pv at 400 eV": 28.12, "Cu_sv_GW and Pd_sv_GW at 900 eV": 32.78}, "error_in_%": {"Cu and Pd at 400 eV": -64.3, "Cu_pv and Pd_pv at 400 eV": -12.2, "Cu_sv_GW and Pd_sv_GW at 900 eV": 2.3}}, {"distance_Å": 1.4, "all_electrons_eV": 19.29, "VASP_eV": {"Cu and Pd at 400 eV": 9.478, "Cu_pv and Pd_pv at 400 eV": 18.89, "Cu_sv_GW and Pd_sv_GW at 900 eV": 19.49}, "error_in_%": {"Cu and Pd at 400 eV": -50.9, "Cu_pv and Pd_pv at 400 eV": -2.1, "Cu_sv_GW and Pd_sv_GW at 900 eV": 1.1}}, {"distance_Å": 1.5, "all_electrons_eV": 11.15, "VASP_eV": {"Cu and Pd at 400 eV": 7.081, "Cu_pv and Pd_pv at 400 eV": 11.88, "Cu_sv_GW and Pd_sv_GW at 900 eV": 11.22}, "error_in_%": {"Cu and Pd at 400 eV": -36.5, "Cu_pv and Pd_pv at 400 eV": 6.6, "Cu_sv_GW and Pd_sv_GW at 900 eV": 0.6}}, {"distance_Å": 1.6, "all_electrons_eV": 5.97, "VASP_eV": {"Cu and Pd at 400 eV": 4.52, "Cu_pv and Pd_pv at 400 eV": 6.627, "Cu_sv_GW and Pd_sv_GW at 900 eV": 5.999}, "error_in_%": {"Cu and Pd at 400 eV": -24.3, "Cu_pv and Pd_pv at 400 eV": 11.0, "Cu_sv_GW and Pd_sv_GW at 900 eV": 0.5}}, {"distance_Å": 1.8, "all_electrons_eV": 0.632, "VASP_eV": {"Cu and Pd at 400 eV": 0.498, "Cu_pv and Pd_pv at 400 eV": 0.763, "Cu_sv_GW and Pd_sv_GW at 900 eV": 0.628}}, {"distance_Å": 2.0, "all_electrons_eV": -1.363, "VASP_eV": {"Cu and Pd at 400 eV": -1.387, "Cu_pv and Pd_pv at 400 eV": -1.353, "Cu_sv_GW and Pd_sv_GW at 900 eV": -1.373}}, {"distance_Å": 2.2, "all_electrons_eV": -1.949, "VASP_eV": {"Cu and Pd at 400 eV": -1.969, "Cu_pv and Pd_pv at 400 eV": -1.955, "Cu_sv_GW and Pd_sv_GW at 900 eV": -1.958}}]}, "notes_on_the_results": {"doubts": ["At 1.3, 1.8 Å a coupled-cluster amplitude is over 0.25, so one determinant describes the pair poorly, and MP2 and CCSD(T) are less sure there."]}, "run_times": ["a free atom's levels in PySCF, in r²SCAN and then Hartree–Fock, to choose its frozen core, 2 runs (1 atoms): 3 to 4 s each on 16 vCPUs (AMD EPYC).", "all-electron runs of a free atom in PySCF: a search of its configurations in r²SCAN, and then LDA, PBE0, ωB97M-V, Hartree–Fock, MP2 and CCSD(T), 2 runs (1 atoms): 24 to 70 s each on 16 vCPUs (AMD EPYC).", "all-electron runs of the pair at each distance in PySCF: a search of its configurations in r²SCAN, and then LDA, PBE0, ωB97M-V, Hartree–Fock, MP2 and CCSD(T) (2 atoms): 3,187 s on 32 vCPUs (AMD EPYC).", "a search of the pair's configurations, in all-electron Hartree–Fock in PySCF (2 atoms): 2,687 s on 16 vCPUs (Intel Xeon).", "all-electron runs of a free atom in PySCF, from each high-spin filling of its s and d orbitals: r²SCAN, LDA, PBE0, ωB97M-V, Hartree–Fock, MP2 and CCSD(T), 2 runs (1 atoms): 27 to 49 s each on 16 vCPUs (AMD EPYC).", "all-electron r²SCAN single points without spin in PySCF, of the pair and its atoms (2 atoms): 179 s on 16 vCPUs (Intel Xeon)."]}